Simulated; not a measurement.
{"formula": "Cu2(SO4)3", "space_group": "R-3", "property": "orbital make-up of the electronic states", "method": {"name": "r²SCAN, with Löwdin's projections of the states", "program": "our DFT code", "known_error": "In our tests on 61 crystals, our DFT code and VASP agreed within 0.05 eV on a centre and 1 point on a share nine times in ten, but another choice of orbitals often changes a share by 10 to 60% of itself, and typically moves a centre by 0.1 eV, or by 0.3 for an early metal's d and 0.7 for a metal's p."}, "notes": ["Our DFT code projects the states on free atoms' orbitals, made orthogonal by Löwdin's method, and our own script averages over energy, so counts and shares are approximate.", "A shell's centre is the mean energy of the middle 80% of its filled states, over all its element's atoms, and its marks are the means around their 10% and 90% points. Its count includes its share of the bonds, so a formally empty shell has one too.", "What a shell has below the lowest energy that is counted, as in the 2s bands of N, O and F, is left out, so its count can be short.", "Energies are from the valence-band top, and states are counted down to −12 eV. A shell may have gaps between its marks, so its centre is a mean and needn't be a level. Weight in a distant band can pull a mark far out, and the centre too.", "The shares of the highest filled and the lowest empty state are means over any states that are degenerate with them. Those within 0.3 eV can differ, since a flatter band nearby can outweigh that state.", "The rest of the states lies in shells that aren't named, such as most elements' outer s, or in no orbital, as between the atoms. Most metals' empty p shells aren't projected on, so their neighbours' counts and shares take in part of that weight.", "The remaining notes are on the crystal's structure and ground state.", "r²SCAN can choose the wrong magnetic order, or give one to a crystal that really has none."], "caution": "The crystal's structure or ground state is in some doubt; see the notes after the results.", "values": {"filled_shells": {"Cu 3d": {"electrons_per_atom": 8.9, "centre_eV": -3.23, "lower_mark_eV": -5.8, "upper_mark_eV": -1.3}, "S 3p": {"electrons_per_atom": 1.2, "centre_eV": -6.2, "lower_mark_eV": -7.5, "upper_mark_eV": -2.8}, "O 2p": {"electrons_per_atom": 4.9, "centre_eV": -3.06, "lower_mark_eV": -7.4, "upper_mark_eV": -0.4}}, "shares_within_0.3_eV_of_the_valence_band_top_percent": {"O 2p": 91, "Cu 3d": 7, "the rest": 1}, "shares_within_0.3_eV_of_the_conduction_band_bottom_percent": {"Cu 3d": 49, "O 2p": 45, "S 3p": 1, "the rest": 5}, "shares_of_the_highest_filled_state_percent": {"O 2p": 98, "Cu 3d": 1, "the rest": 1}, "shares_of_the_lowest_empty_state_percent": {"Cu 3d": 57, "O 2p": 36, "S 3p": 1, "the rest": 6}, "other_spins_edge_below_the_valence_band_top_eV": 0.07, "other_spins_edge_above_the_conduction_band_bottom_eV": 6.11, "top_and_bottom_have_opposite_spins": false}, "structure": {"cell": {"a": 8.036, "c": 22.138}, "sites": [["Cu", "6c", 0, 0, 0.1449], ["Cu", "6c", 0, 0, 0.3448], ["S", "18f", 0, 0.2918, 0.2504], ["O", "18f", 0.0115, 0.2149, 0.1912], ["O", "18f", 0.0499, 0.8361, 0.0884], ["O", "18f", 0.0933, 0.8628, 0.3985], ["O", "18f", 0.0959, 0.8632, 0.7038]], "relaxed_in": "r²SCAN", "starting_structure": "a calculated one from the Materials Project"}, "ground_state": {"method": "r²SCAN", "program": "our DFT code", "energy_above_hull_meV_per_atom": 38, "magnetic_order": "ferromagnetic"}, "notes_on_the_results": {"notes": ["The remaining notes are on the crystal's structure and ground state.", "Learned potentials relaxed some other structures of this formula and put them higher, and DFT didn't calculate them, so one may still be lower.", "Without a U, the gap in r²SCAN of a compound with moments on an open d shell can be several times too narrow."]}, "run_times": {"this_property": ["Our DFT code, r²SCAN single point with density of states (34 atoms, 5×5×5 k-mesh, 9×9×9 k-mesh for the density of states, spin-polarised): 1.8 min on 16 vCPUs (AMD EPYC)."]}}